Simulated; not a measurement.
{"formula": "Sr3Ti2NbO9", "space_group": "P-3m1", "property": "optical response and colour of a metal", "method": {"name": "r²SCAN+U (U = 1.4 eV on Ti)", "program": "dft", "known_error": "In our tests on 21 metals, its reflectance near 633 nm missed the measured one by 4 percentage points in the median, but by 19 to 28 in copper, TiN and AuAl₂, and in an earlier test by 38 in VN."}, "notes": ["The spectrum is that of independent particles, without local fields or spin–orbit coupling. The free electrons' damping isn't calculated, but taken as 0.1 eV. The transitions between bands are smeared by 0.1 eV, and their lifetimes, which would smooth peaks and dips, are left out.", "A reflectance is a flat surface's at normal incidence, and the colour is that of its mirror reflection in daylight. They and ε are means over polarisations. The film is free-standing and has that mean ε, and the sunlight is AM1.5G. The sphere is far smaller than the wavelength, and a value for a range is a mean over photon energy.", "Correlation, which makes the electrons of a narrow d band heavier, is left out, so the real plasma energies are probably lower.", "The lowest plasmon is taken as the first energy at which ε₁ rises through zero with an ε₂ under 2, or under 5 if that zero is sharp. The strongest peak of energy loss can lie far higher."], "caution": "The crystal's structure or ground state is in some doubt; see the notes after the results.", "values": {"unscreened_plasma_energy_of_free_electrons_eV": 2.95, "polarisation_of_plasmon_and_onset": "none, as they are those of the mean ε", "lowest_plasmon_eV": 1.37, "interband_onset_eV": null, "width_of_clear_window_above_plasmon_eV": 2.69, "reflectance_percent": {"450 nm": 12, "550 nm": 9, "633 nm": 6, "650 nm": 5}, "permittivity_at_633_nm": {"ε1": 2.6, "ε2": 0.13}, "interband_ε2": {"0.5 eV": 0.47, "0.75 eV": 0.13, "1 eV": 0.05, "1.25 eV": 0.03, "1.5 eV": 0.02, "2 eV": 0.02, "3 eV": 0.01, "5 eV": 5.0}, "colour_CIELAB": {"L*": 35, "a*": -3, "b*": -11, "C*": 11}, "sunlight_absorbed_by_an_opaque_piece_percent": 70, "daylight_through_a_10_nm_film_percent": 97, "width_of_hyperbolic_range_eV": 0.0, "absorption_of_a_small_sphere_in_water_um2_per_um3": {"400 to 700 nm": 0.48, "700 to 1350 nm": 23}, "mean_interband_ε2_from_800_to_2500_nm": 0.1}, "structure": {"cell": {"a": 5.591, "c": 6.855}, "sites": [["Sr", "1a", 0, 0, 0], ["Sr", "2d", "1/3", "2/3", 0.3278], ["Ti", "2d", "1/3", "2/3", 0.8397], ["Nb", "1b", 0, 0, 0.5], ["O", "3e", 0.5, 0, 0], ["O", "6i", 0.1677, 0.8323, 0.6682]], "relaxed_in": "r²SCAN+U (U = 1.4 eV on Ti)", "starting_structure": "a calculated one from the Alexandria database"}, "ground_state": {"method": "r²SCAN+U", "program": "dft", "energy_above_hull_meV_per_atom": 0, "magnetic_order": "none"}, "notes_on_the_results": {"notes": ["With the transitions between bands, the lowest plasmon lies at 1.37 eV, where the mean ε₁ rises through zero and ε₂, with the free electrons' part, is 0.35. By axis, the lowest plasmons are: 1.37 eV across c and 1.38 eV along c.", "Up to 8 eV, the mean ε₂ of the transitions between bands has a local peak of 8.0 at 5.4 eV. It is already over 1 at 0.3 eV, the lowest energy that is looked at, so no onset is given. But it falls under 1 higher up. Counting only energies below 5 eV, it stays there longest from 0.40 eV, and that stretch ends at 4.07 eV. It stays under 1 from the plasmon up to 4.07 eV, which is a clear window of 2.69 eV.", "Between 0.5 and 5 eV, a small sphere of it in water absorbs with its most prominent peak at 1.05 eV, where its cross-section for each volume is 142 μm² per μm³ and ε is −3.5 + 0.79i. The sphere's plasmon needs ε₁ near −3.5 and a small ε₂.", "The remaining notes are on the crystal's structure and ground state.", "The ground state's Fermi level lies about 0.5 eV above a gap of about 2.7 eV, with 1 electron between them for every 15 atoms.", "The crystal comes out as a metal with its U, which suits insulators: a U favours moments, and an order of charges or orbitals that would open a gap can be missed."]}, "run_times": {"this_property": ["r²SCAN+U single point with independent-particle optics (15 atoms, 486 k-points, 153 bands, k·p interpolation between the k-points): 2.3 min on 4 vCPUs (AMD EPYC)."]}}